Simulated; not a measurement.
{"formula": "K3GdI6", "space_group": "C2", "property": "magnetic ground state among collinear orders", "method": {"name": "r²SCAN+rVV10", "program": "dft", "known_error": "On compounds whose moments are Gd's in our tests, it told rightly whether a magnet has a net moment or is an antiferromagnet in 74 of 88, and gave a net moment to 14 of the 68 antiferromagnets. Its competing phases and elements may have used any of our builds. Put on one zero, their energies agreed within 0.13 meV per atom in nine of ten, but about one magnetic run in fifty ended in another state."}, "notes": ["The moments are spins alone, and a site's is that within a sphere whose radius is about 0.4 of its atom's shortest bond.", "The values with spin–orbit coupling rest on a further run, with no atom moved and the spins started along c. All the others leave it out.", "The gap of a halide in r²SCAN+rVV10 is typically 25 to 35% too narrow, by our tests.", "With spin–orbit coupling a gap in r²SCAN+rVV10 is usually too narrow, so it needn't be nearer the real one than the gap without."], "caution": "Some of these results are doubtful; see the notes after them.", "structure": {"cell": {"a": 8.472, "b": 14.386, "c": 8.153, "beta": 111.08}, "sites": [["K", "2a", 0, 0, 0], ["K", "2a", 0, 0.329, 0], ["K", "2b", 0, 0.8458, 0.5], ["Gd", "2a", 0, 0.6628, 0], ["I", "4c", 0.2109, 0.6625, 0.7628], ["I", "4c", 0.2326, 0.8122, 0.2353], ["I", "4c", 0.2315, 0.5147, 0.2396]], "relaxed_in": "r²SCAN+rVV10", "starting_structure": "a calculated one, made by putting other elements into a structure from the Materials Project or the Crystallography Open Database and relaxing it with the learned potential PET-OMat"}, "values": {"magnetic_order": "ferromagnetic", "kind_of_order_is_decided_in_this_method": false, "net_moment_μB_per_formula_unit": 7.0, "magnetisation_T": 0.18, "site_moments_μB": {"Gd": 7.01}, "with_spin_orbit": {"sizes_of_spin_moments_μB": {"Gd": 6.98}, "net_spin_moment_μB_per_formula_unit": 6.98}, "without_it_on_the_same_k_points": {"sizes_of_spin_moments_μB": {"Gd": 7.01}, "net_spin_moment_μB_per_formula_unit": 7.0}}, "ground_state": {"method": "r²SCAN+rVV10", "program": "dft", "energy_above_hull_meV_per_atom": 40}, "notes_on_the_results": {"notes": ["The magnetic order is undecided, since the lowest states are too close to rank with confidence. One of them has opposed spins and no net moment, and the values are for another. The spins lie 8.2 Å or more apart and hardly couple, so they would be paramagnetic at all but the lowest temperatures.", "This is the lowest state found from six collinear starts. With the full k-points, and relaxed only where that promised a gain, the best other state, in which the share of Gd–Gd pairs that are opposed is all at 8.15 Å and all at 8.35 Å, lies within 0.1 meV per Gd of it."]}}